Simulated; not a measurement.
{"formula": "ZnGa6Sn", "space_group": "P-1", "property": "orbital make-up of the electronic states", "method": {"name": "r²SCAN, with Löwdin's projections of the states", "program": "our DFT code", "known_error": "In our tests on 61 crystals, our DFT code and VASP agreed within 0.05 eV on a centre and 1 point on a share nine times in ten, but another choice of orbitals often changes a share by 10 to 60% of itself, and typically moves a centre by 0.1 eV, or by 0.3 for an early metal's d and 0.7 for a metal's p."}, "notes": ["Our DFT code projects the states on free atoms' orbitals, made orthogonal by Löwdin's method, and our own script averages over energy, so counts and shares are approximate.", "A shell's centre is the mean energy of the middle 80% of its filled states, over all its element's atoms, and its marks are the means around their 10% and 90% points. Its count includes its share of the bonds, so a formally empty shell has one too.", "In our tests against measurement (in arXiv:1505.05245 and arXiv:2007.11150), r²SCAN put the d states of Zn and Cd 1.6 to 3.2 eV too high.", "Energies are from the Fermi level, and states are counted down to −17 eV. A shell may have gaps between its marks, so its centre is a mean and needn't be a level. Weight in a distant band can pull a mark far out, and the centre too.", "Densities of states are of both spins, and are converged to about 5%, except beside narrow peaks and in dips. Those at the Fermi level are averaged over about 0.1 eV, so beside a steep edge they take in its tail.", "The rest of the states lies in shells that aren't named, such as most elements' outer s, or in no orbital, as between the atoms. Most metals' empty p shells aren't projected on, so their neighbours' counts and shares take in part of that weight.", "These states are calculated without spin–orbit coupling, which would split Sn 5p.", "The remaining notes are on the crystal's structure and ground state.", "r²SCAN puts grey tin, the reference for Sn, about 0.1 eV per atom too far below white tin, the metal (against the real difference in Mehl et al., arXiv:2010.07168). So a metal's formation energy can be about 0.1 eV too high for each Sn atom, as our fit to measured intermetallics also finds, with a wide scatter. That changes its energy above the hull only where elemental Sn is a competing phase."], "structure": {"cell": {"a": 4.289, "b": 5.571, "c": 7.32, "alpha": 62.26, "beta": 85.97, "gamma": 84.3}, "sites": [["Zn", "1a", 0, 0, 0], ["Ga", "2i", 0.2509, 0.6423, 0.8785], ["Ga", "2i", 0.2528, 0.0961, 0.3676], ["Ga", "2i", 0.4998, 0.2403, 0.7944], ["Sn", "1g", 0, 0.5, 0.5]], "relaxed_in": "r²SCAN", "starting_structure": "a calculated one from the Alexandria database"}, "values": {"filled_shells": {"Zn 3d": {"electrons_per_atom": 9.9, "centre_eV": -7.83, "lower_mark_eV": -8.1, "upper_mark_eV": -7.4}, "Ga 4s": {"electrons_per_atom": 1.2, "centre_eV": -5.77, "lower_mark_eV": -9.9, "upper_mark_eV": -1.5}, "Ga 4p": {"electrons_per_atom": 2.0, "centre_eV": -3.96, "lower_mark_eV": -9.0, "upper_mark_eV": -0.7}, "Sn 5s": {"electrons_per_atom": 1.4, "centre_eV": -6.66, "lower_mark_eV": -10.3, "upper_mark_eV": -1.8}, "Sn 5p": {"electrons_per_atom": 2.3, "centre_eV": -3.52, "lower_mark_eV": -8.3, "upper_mark_eV": -0.6}}, "states_at_the_fermi_level_per_eV_per_atom": 0.33, "mean_states_per_eV_per_atom_in_ranges_from_the_fermi_level": {"−1.5 to 0 eV": 0.37, "−0.3 to 0 eV": 0.34, "0 to 0.3 eV": 0.34, "0 to 1.5 eV": 0.37}, "shares_at_the_fermi_level_percent": {"Ga 4p": 60, "Ga 4s": 18, "Sn 5p": 12, "Sn 5s": 3, "the rest": 6}, "states_at_the_fermi_level_per_eV_per_atom_of_its_element": {"Zn 3d": 0.011, "Ga 4s": 0.079, "Ga 4p": 0.26, "Sn 5s": 0.076, "Sn 5p": 0.33}}, "ground_state": {"method": "r²SCAN", "program": "our DFT code", "energy_above_hull_meV_per_atom": 115, "magnetic_order": "none"}, "notes_on_the_results": {"notes": ["Within 1.5 eV of the Fermi level the density of states, per eV and atom and averaged over about 0.1 eV, is highest (0.43) at the upper end of that range. Within 1.5 eV of the Fermi level it is lowest (0.33) at the Fermi level."]}, "run_times": {"this_property": ["Our DFT code, r²SCAN single point with density of states (8 atoms, 336 k-points, 2,080-point k-mesh for the density of states): 40 s on 16 vCPUs (AMD EPYC)."]}}